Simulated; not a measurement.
{"material": "amorphous SiO₂/largely crystalline HfO₂ with an oxide layer of 75% Ac and 25% Gd", "family": "dipole layers between amorphous silica and largely crystalline hafnia", "design": {"dopant": "Gd", "codopant": "Ac", "share": 75}, "added_cations_1e14_per_cm2": {"Ac": 5.44, "Gd": 1.81}, "method": "Learned potentials made this structure. NEP89 quenched the two films, and PET-MAD relaxed them, and then, with every mass set to 25 u, melted the middle of the stack at 5000 K, held it at 3200 K for 4.5 ps, cooled it to 1400 K in 9 ps and then to 100 K, and relaxed it. r²SCAN in VASP at 420 eV (PAW, Γ point, dipole correction) then relaxed it for up to 12 steps, towards 0.12 eV/Å. Atoms tagged 0 stayed where the potentials put them, and those tagged 2 moved as one body. A threshold shift is the vacuum step of a blank, which is the same stack with a layer of HfO₂, less this stack's. The learned potential is poor for open 4f shells, so it melted Y in place of Gd, and only the DFT relaxation tells the two apart. There Gd is trivalent, with its 4f electrons held in the core, so their levels are left out of the gap. Our DFT code has no PAW file of Eu, Gd or Yb with 4f in the core, so VASP calculated these cells. The undoped ones are our DFT code's.", "check_against_measurements": "This method missed its check: for six elements, differences between mean shifts were 0.32 V off, where 0.25 was allowed and predicting no change gives 0.44. That supports a large change's direction, and not its size. The other quantities are unchecked. No measured shift was compared for Ac. Measured with Gd alone, in other stacks: about −0.35 V from a cap of unknown dose, though +0.11 V without the gate's silicon overlayer (Caraveo-Frescas et al., Applied Physics Letters, 2012).", "limits": "There is no silicon channel, gate metal or fixed charge, and the layer was put at the interface by hand. The potentials have no explicit long-range electrostatics. PET-MAD's energies favour large dipoles more than r²SCAN's do, so it probably exaggerates differences between layers. The slab's free faces can set its gap. The melt's height is fixed by an assumed volume for each oxide, which the added thickness mostly repeats.", "note": "This is one small glass. Its step scatters from glass to glass by 0.6 to 1.2 V, depending on the layer, so only the mean of many is a prediction. A state's shares are of its weight inside VASP's PAW spheres, and another division would give other shares.", "zero_of_the_shifts": "The blank only adds HfO₂ to HfO₂, which should shift nothing, yet its vacuum step lies 0.26 ± 0.05 V from that of the stack with no layer, for an unknown cause. So the zero of these shifts is unsure by about that much, and those from the blank were mostly more negative than the measured ones.", "threshold_shift_of_all_cells_V": {"mean": -0.62, "standard_error": 0.065, "cells": 128, "mean_from_the_stack_with_no_layer": -0.355}, "r2SCAN": {"vacuum_step_hafnia_less_silica_eV": -0.976, "slab_gap_eV": 4.213, "highest_filled_state_shares": {"O": 0.93, "Si": 0.0, "Hf": 0.03, "Ac": 0.03, "Gd": 0.01}, "lowest_empty_state_shares": {"O": 0.14, "Si": 0.0, "Hf": 0.86, "Ac": 0.0, "Gd": 0.0}, "threshold_shift_V": -0.452, "largest_force_left_eV_per_angstrom": 0.334, "dopants": {"Ac": {"effective_coordination_number": 6.08, "oxygen_bond_angstrom": 2.575, "share_of_its_oxygens_on_Si": 0.47, "share_of_its_oxygens_on_Hf": 0.69}, "Gd": {"effective_coordination_number": 4.99, "oxygen_bond_angstrom": 2.294, "share_of_its_oxygens_on_Si": 0.5, "share_of_its_oxygens_on_Hf": 0.6}}, "Si_O_Si_bridges": 41, "oxygens_on_one_Si": 14, "O_O_bonds": 0}, "structure_from_the_learned_potentials": {"cell_angstrom": [10.5, 10.5, 30.0], "elements": "O Si Si Si O O O Si O O O Si Si O Si O Si Si Si O Si O O Si O O O Si Si O O O O O Si O O Si O O Si O O O O Si O O Si O O O O Si O Si O O O Si Si O O Si O O O O O O O O O O O O O O O Hf O O O Hf O O O Hf O O Hf O Hf O O O O Hf O O O Hf O O Hf O O Hf Hf Hf O O O Hf O Hf O O O O O Hf Hf Hf Hf O O O Hf Hf O O Hf O O O Hf Hf Hf O Hf O O O O Ac Gd O Gd Ac O O O O Ac O O O O Ac Ac O O Ac", "tags": "00111100000110111001000110100110001110100111110011010100111110001101111012212111111212121221211121122221122121122121221212122111122212221121222111111111111111111111", "positions_angstrom": [[3.377, 3.662, 6.001], [4.443, 4.417, 6.985], [7.328, 6.776, 9.06], [5.704, 2.059, 11.365], [10.147, 6.048, 11.617], [2.073, 6.764, 12.236], [4.053, 10.207, 8.45], [3.452, 9.07, 7.447], [10.32, 10.194, 5.815], [0.429, 7.787, 7.098], [9.6, 4.135, 7.313], [4.451, 8.972, 12.564], [4.979, 10.242, 9.77], [0.727, 4.237, 5.358], [5.759, 6.635, 16.297], [5.056, 1.3, 10.101], [0.711, 7.318, 11.515], [1.226, 7.245, 8.447], [0.24, 4.218, 8.431], [4.926, 7.892, 16.81], [5.361, 7.169, 6.93], [0.87, 9.965, 8.27], [9.397, 2.346, 5.324], [7.993, 9.309, 9.884], [0.61, 1.348, 10.224], [4.699, 8.564, 6.543], [8.563, 3.989, 11.991], [9.644, 3.925, 5.726], [10.428, 0.563, 8.945], [0.303, 8.584, 12.407], [9.126, 10.487, 9.699], [4.219, 6.012, 6.863], [7.773, 5.666, 7.957], [6.551, 6.678, 5.938], [1.495, 2.261, 11.342], [7.204, 6.42, 10.61], [9.987, 3.961, 9.815], [0.819, 9.331, 6.77], [5.347, 3.586, 10.914], [2.749, 7.837, 8.285], [1.814, 3.294, 6.204], [8.385, 8.054, 8.957], [4.975, 1.646, 12.782], [4.289, 9.464, 11.015], [8.885, 5.061, 14.267], [3.535, 6.106, 12.036], [6.019, 4.172, 6.593], [0.948, 5.666, 8.543], [7.916, 4.029, 13.47], [7.2, 1.568, 11.742], [9.992, 1.498, 7.692], [8.228, 9.062, 11.457], [1.41, 1.772, 5.794], [3.97, 3.942, 10.109], [2.364, 9.515, 6.319], [7.235, 5.285, 6.448], [1.536, 1.225, 12.57], [2.789, 2.9, 10.609], [0.813, 7.752, 9.96], [9.976, 4.444, 11.358], [4.976, 4.722, 14.184], [4.112, 3.984, 8.51], [5.928, 7.349, 8.458], [10.37, 1.303, 6.11], [4.927, 6.142, 14.954], [0.675, 3.548, 11.97], [1.483, 3.366, 7.802], [6.513, 9.793, 9.523], [6.017, 0.811, 15.545], [6.448, 4.783, 13.375], [3.597, 5.467, 10.561], [8.346, 4.826, 5.331], [1.81, 2.254, 16.365], [3.419, 5.293, 22.858], [10.417, 0.042, 22.855], [8.588, 1.704, 20.782], [6.917, 7.821, 22.668], [5.246, 6.593, 21.064], [1.608, 6.658, 21.021], [1.634, 0.774, 17.543], [5.666, 5.32, 17.307], [1.671, 1.275, 21.123], [5.94, 9.386, 13.135], [10.418, 3.819, 24.244], [3.027, 10.242, 16.354], [8.666, 2.526, 24.615], [8.777, 5.016, 17.324], [1.668, 1.156, 23.138], [1.904, 3.352, 19.705], [5.167, 7.778, 24.624], [3.419, 3.818, 24.241], [0.452, 9.876, 16.581], [5.17, 1.155, 23.138], [3.291, 9.384, 13.572], [8.739, 9.299, 20.297], [7.147, 4.323, 19.641], [3.416, 2.567, 22.655], [8.545, 0.51, 18.885], [3.31, 0.986, 18.766], [1.672, 4.966, 24.675], [3.418, 0.04, 22.852], [8.668, 6.411, 23.155], [1.667, 2.525, 24.609], [9.997, 4.264, 19.806], [3.369, 7.876, 20.531], [8.668, 10.222, 24.672], [10.419, 5.295, 22.862], [0.055, 8.086, 20.535], [10.417, 9.075, 24.251], [9.348, 6.221, 15.806], [3.55, 6.493, 19.048], [5.168, 2.524, 24.61], [10.41, 2.571, 22.657], [6.742, 0.792, 13.676], [5.168, 4.965, 24.674], [0.145, 2.494, 20.482], [10.409, 7.822, 22.669], [8.665, 7.779, 24.63], [8.727, 1.355, 17.031], [6.917, 2.569, 22.655], [10.228, 6.995, 18.896], [8.667, 1.159, 23.141], [6.647, 2.595, 20.541], [5.17, 6.407, 23.152], [6.919, 3.818, 24.243], [5.176, 1.313, 21.057], [6.958, 6.893, 19.066], [9.66, 8.003, 14.99], [6.981, 8.167, 20.579], [3.418, 9.074, 24.247], [6.92, 5.294, 22.86], [1.669, 10.221, 24.669], [8.666, 5.64, 19.264], [5.167, 10.221, 24.67], [1.665, 7.779, 24.622], [8.67, 4.967, 24.676], [5.352, 5.504, 19.325], [3.372, 2.128, 20.387], [6.918, 9.073, 24.25], [1.78, 8.974, 19.973], [1.668, 6.408, 23.152], [6.919, 0.041, 22.855], [3.416, 7.819, 22.667], [8.664, 6.736, 21.053], [5.149, 8.964, 20.067], [7.4, 7.267, 12.777], [8.862, 9.847, 15.972], [3.778, 4.882, 13.083], [9.875, 10.474, 12.115], [3.243, 1.49, 14.561], [7.698, 2.667, 14.275], [6.758, 1.563, 18.813], [0.04, 1.128, 18.985], [4.622, 7.299, 12.36], [5.158, 10.029, 17.697], [0.832, 6.223, 16.228], [4.76, 3.656, 19.946], [8.607, 0.042, 13.86], [4.854, 3.432, 15.093], [7.061, 3.007, 16.688], [1.499, 5.328, 18.459], [7.655, 9.567, 17.822], [7.283, 6.919, 15.766], [1.767, 8.31, 15.284]]}, "structure_after_r2SCAN": {"cell_angstrom": [10.5, 10.5, 30.0], "elements": "O Si Si Si O O O Si O O O Si Si O Si O Si Si Si O Si O O Si O O O Si Si O O O O O Si O O Si O O Si O O O O Si O O Si O O O O Si O Si O O O Si Si O O Si O O O O O O O O O O O O O O O Hf O O O Hf O O O Hf O O Hf O Hf O O O O Hf O O O Hf O O Hf O O Hf Hf Hf O O O Hf O Hf O O O O O Hf Hf Hf Hf O O O Hf Hf O O Hf O O O Hf Hf Hf O Hf O O O O Ac Gd O Gd Ac O O O O Ac O O O O Ac Ac O O Ac", "tags": "00111100000110111001000110100110001110100111110011010100111110001101111012212111111212121221211121122221122121122121221212122111122212221121222111111111111111111111", "positions_angstrom": [[3.377, 3.662, 6.001], [4.443, 4.417, 6.985], [7.323, 6.755, 9.072], [5.76, 2.022, 11.373], [10.12, 6.052, 11.614], [2.041, 6.751, 12.233], [4.053, 10.207, 8.45], [3.452, 9.07, 7.447], [10.32, 10.194, 5.815], [0.429, 7.787, 7.098], [9.6, 4.135, 7.313], [4.455, 8.947, 12.522], [5.02, 10.235, 9.74], [0.727, 4.237, 5.358], [5.913, 6.619, 16.319], [5.144, 1.284, 10.079], [0.686, 7.328, 11.51], [1.226, 7.245, 8.447], [0.24, 4.218, 8.431], [4.941, 7.8, 16.743], [5.361, 7.169, 6.93], [0.87, 9.965, 8.27], [9.397, 2.346, 5.324], [8.0, 9.285, 9.861], [0.601, 1.38, 10.2], [4.699, 8.564, 6.543], [8.689, 3.839, 12.019], [9.644, 3.925, 5.726], [10.428, 0.563, 8.945], [0.298, 8.62, 12.377], [9.134, 10.463, 9.682], [4.219, 6.012, 6.863], [7.773, 5.666, 7.957], [6.551, 6.678, 5.938], [1.517, 2.25, 11.317], [7.209, 6.363, 10.606], [9.977, 3.968, 9.803], [0.819, 9.331, 6.77], [5.382, 3.542, 10.89], [2.749, 7.837, 8.285], [1.814, 3.294, 6.204], [8.394, 8.016, 8.95], [4.996, 1.606, 12.771], [4.338, 9.454, 10.976], [8.689, 5.037, 14.255], [3.505, 6.084, 12.048], [6.019, 4.172, 6.593], [0.948, 5.666, 8.543], [7.899, 3.882, 13.422], [7.246, 1.488, 11.777], [9.992, 1.498, 7.692], [8.188, 9.038, 11.434], [1.41, 1.772, 5.794], [3.994, 3.884, 10.111], [2.364, 9.515, 6.319], [7.235, 5.285, 6.448], [1.493, 1.256, 12.578], [2.851, 2.79, 10.571], [0.807, 7.748, 9.952], [10.023, 4.439, 11.349], [5.079, 4.675, 14.137], [4.112, 3.984, 8.51], [5.928, 7.349, 8.458], [10.37, 1.303, 6.11], [5.427, 6.125, 14.801], [0.819, 3.635, 11.889], [1.483, 3.366, 7.802], [6.537, 9.773, 9.436], [5.911, 0.734, 15.532], [6.42, 4.535, 13.163], [3.556, 5.381, 10.603], [8.346, 4.826, 5.331], [1.639, 2.131, 16.395], [3.373, 5.13, 22.755], [10.372, -0.121, 22.752], [8.526, 1.518, 20.742], [6.871, 7.657, 22.564], [5.175, 6.372, 20.974], [1.573, 6.493, 20.962], [1.476, 0.573, 17.47], [5.728, 5.246, 17.224], [1.626, 1.092, 21.04], [5.928, 9.322, 13.139], [10.373, 3.656, 24.14], [2.859, 10.145, 16.259], [8.621, 2.362, 24.512], [8.769, 4.837, 17.239], [1.622, 0.992, 23.034], [1.845, 3.238, 19.773], [5.121, 7.614, 24.52], [3.373, 3.654, 24.137], [0.262, 9.642, 16.58], [5.124, 0.991, 23.034], [3.272, 9.396, 13.484], [8.791, 9.113, 20.302], [7.105, 4.134, 19.527], [3.371, 2.403, 22.551], [8.479, 0.332, 18.902], [3.15, 0.87, 18.694], [1.626, 4.802, 24.571], [3.372, -0.124, 22.748], [8.622, 6.248, 23.052], [1.621, 2.362, 24.505], [9.928, 4.045, 19.679], [3.32, 7.631, 20.426], [8.622, 10.058, 24.568], [10.373, 5.132, 22.759], [0.033, 7.868, 20.427], [10.371, 8.911, 24.147], [9.362, 6.081, 15.777], [3.503, 6.25, 18.956], [5.122, 2.361, 24.506], [10.365, 2.407, 22.553], [6.698, 0.707, 13.715], [5.123, 4.801, 24.57], [0.102, 2.326, 20.421], [10.363, 7.658, 22.565], [8.62, 7.615, 24.526], [8.615, 1.009, 17.02], [6.871, 2.405, 22.552], [10.184, 6.779, 18.789], [8.622, 0.995, 23.037], [6.574, 2.446, 20.461], [5.124, 6.243, 23.048], [6.874, 3.654, 24.14], [5.109, 1.158, 20.978], [6.928, 6.684, 19.018], [9.627, 7.794, 14.795], [6.98, 8.031, 20.424], [3.372, 8.91, 24.143], [6.874, 5.13, 22.756], [1.623, 10.057, 24.565], [8.63, 5.449, 19.188], [5.121, 10.057, 24.566], [1.62, 7.615, 24.518], [8.624, 4.803, 24.572], [5.314, 5.328, 19.243], [3.305, 1.978, 20.318], [6.872, 8.909, 24.146], [1.762, 8.741, 19.818], [1.622, 6.244, 23.048], [6.873, -0.123, 22.752], [3.37, 7.655, 22.563], [8.64, 6.545, 20.958], [5.089, 8.746, 20.013], [7.42, 7.198, 12.821], [8.621, 9.429, 16.062], [3.777, 4.944, 13.179], [9.75, 10.512, 12.17], [3.215, 1.456, 14.578], [7.73, 2.538, 14.27], [6.711, 1.405, 18.776], [-0.03, 0.973, 18.941], [4.592, 7.281, 12.306], [5.023, 9.951, 17.714], [0.818, 6.078, 16.092], [4.73, 3.463, 19.824], [8.497, -0.166, 13.949], [4.862, 3.444, 15.114], [7.089, 2.869, 16.704], [1.439, 5.033, 18.269], [7.46, 9.317, 18.093], [7.468, 7.107, 16.03], [1.609, 8.251, 15.056]]}, "run_times": ["melt and quench of 2 cells with the learned potential PET-MAD, 64 runs (164 atoms): 2,941 to 5,178 s each on 4 vCPUs (AMD EPYC, Intel Xeon).", "r²SCAN relaxation in VASP, 128 runs (164 atoms): 1,108 to 4,688 s each on 16 vCPUs (AMD EPYC, Intel Xeon).", "HSE06 single point in VASP, 4 runs (164 atoms): 1,620 to 2,258 s each on 16 vCPUs (AMD EPYC, Intel Xeon)."]}